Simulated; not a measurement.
{"material": "amorphous Al₀.₉Ta₀.₁O₁.₁₆N₀.₂₉ on monolayer WS₂", "family": "amorphous insulators on monolayer channels", "design": {"channel": "WS2", "host": "Al", "guest": "Ta", "share": 0.1, "nitrogen": 0.2}, "what": "one periodic stack of amorphous Al₀.₉Ta₀.₁O₁.₁₆N₀.₂₉ and monolayer WS₂, with two interfaces", "formula": "Al51Ta6W12H8N17O70S24", "method": "A stack is periodic, with one perfect trigonal prismatic sheet of 12 formula units between the two faces of a film of the insulator. The film was melted and quenched alone by the learned potential PET-MAD, with every mass set to 25 u, and four hydrogens on each face, which extra anions balance (two H₂O in an oxide). Restraints kept it within 21 Å, the anions apart, and each hydrogen on an anion near its face. That potential, with D3's dispersion, laid the sheet on the film and set the stack's height. Then r²SCAN+rVV10 relaxed its atoms for up to about eight steps at Γ, and r²SCAN at one other k-point lined up the sheet and the film's middle by the potentials at their atoms. The insulator's edges are medians over 6 cells of the glass alone, which PET-MAD quenched and r²SCAN relaxed. They are from PBE0 with 1/ε∞ of exact exchange, in one snapshot of PET-MAD's zero-point and 300 K vibrations. The sheet is cut from the 2H crystal, as r²SCAN+rVV10 relaxes that. Its edges are the free sheet's in HSE06, each moved as spin–orbit coupling moves r²SCAN's. The code is our DFT code, but for the crystal, the spin–orbit shifts and the glass's ε∞, which are VASP's.", "check_against_measurements": {"summary": "This method failed its check, against 20 barriers for holes by photoemission on MoS₂ and WS₂ of one or more layers. A change of insulator was 1.31 eV off (root mean square), where 0.5 was allowed and predicting no change gives 1.28. The values were 1.0 eV off, and the worst, one each of TiO₂ and ZnO, 2.5 eV. Three changes of channel on silica were 0.95 eV off, against 0.57. Six conduction edges by internal photoemission were from 0.4 eV too low to 1.4 eV too high. These figures are from before hydrogen was tethered to the anions in the melt. The channel's gap, which the barrier for electrons subtracts, is unchecked, as are the density, the permittivity and the bonds.", "properties": {}}, "caveats": ["The barriers rest on the dipoles of the film's faces, which the potential and the assumed amount of hydrogen set, and the standard errors leave that out. The potential feels no long-range field, and nothing keeps a film unpolarised. So a stack's barriers are for the film's middle, between faces whose own can differ by 2 eV. An insulator that is grown on a sheet may meet it quite differently, and its screening of the sheet's gap isn't included.", "A stack has a gap if r²SCAN gives it over 0.3 eV at its one k-point. The others are averaged in, and the mean is unsound if they are the majority.", "By our own rule, a cell is partly crystallised if its cations' strongest Bragg peak is over half a perfect crystal's. Glassy ones have 0.15 to 0.4 of it, and some lie between.", "The hybrid's gaps of these glasses can miss those of real films by about 2 eV either way. Silica's is 9.9 eV against a measured 8.9 (Afanas'ev and Stesmans, 2000).", "The quick quench leaves defects in some films, such as molecules of water, or silicon with under four anions."], "against_photoemission": "This very pair wasn't compared. In the check's Al₂O₃ on monolayer WS₂, the barrier for holes is 0.32 eV above one group's measured value. Nitrogen moves the valence edge, and this design may miss by another amount.", "this_stack": {"electron_barrier_ev": 2.275, "hole_barrier_ev": 1.487, "r2scan_gap_at_one_k_point_ev": 1.072}, "mean_of_all_stacks": {"electron_barrier_ev": 1.602, "hole_barrier_ev": 2.16, "percent_with_a_gap": 100.0}, "partly_crystallised": false, "strongest_bragg_peak_of_the_cations": 0.191, "closest_pair_across_without_hydrogen": {"atoms": "S–O", "angstrom": 2.81}, "hydrogens_on_no_anion": 0, "oxygens_with_two_or_more_hydrogens": 0, "quench_ps": 14.4, "structure_from_learned_potential": {"lattice_angstrom": [[10.97, 0.0, 0.0], [-5.485, 9.5, 0.0], [0.0, 0.0, 27.194]], "sites_fractional": [["W", 0.1629, 0.6857, 0.059], ["S", 0.8297, 0.3533, 0.004], ["S", 0.8305, 0.3537, 0.1171], ["W", 0.3303, 0.019, 0.0588], ["S", 0.9959, 0.6851, 0.0015], ["S", 0.9964, 0.688, 0.1158], ["W", 0.1629, 0.1867, 0.0588], ["S", 0.8286, 0.8525, 0.0013], ["S", 0.8297, 0.8526, 0.1164], ["W", 0.3293, 0.5186, 0.059], ["S", 0.9956, 0.1858, 0.0016], ["S", 0.9963, 0.1852, 0.1167], ["W", 0.4959, 0.8524, 0.0589], ["S", 0.1622, 0.5183, 0.0016], ["S", 0.1635, 0.5201, 0.1165], ["W", 0.496, 0.3532, 0.0599], ["S", 0.164, 0.0197, 0.0014], ["S", 0.163, 0.0196, 0.1153], ["W", 0.6624, 0.6857, 0.0592], ["S", 0.3302, 0.3525, 0.0016], ["S", 0.3285, 0.3526, 0.1168], ["W", 0.8292, 0.019, 0.0591], ["S", 0.4957, 0.6855, 0.0016], ["S", 0.4955, 0.6859, 0.1165], ["W", 0.6621, 0.185, 0.0603], ["S", 0.3292, 0.8522, 0.0013], ["S", 0.3292, 0.8525, 0.1162], ["W", 0.8286, 0.5209, 0.0597], ["S", 0.498, 0.1877, 0.0027], ["S", 0.495, 0.1851, 0.1172], ["W", 0.9952, 0.8524, 0.0584], ["S", 0.6622, 0.5188, 0.002], ["S", 0.6625, 0.5204, 0.1173], ["W", 0.9978, 0.3522, 0.0597], ["S", 0.6625, 0.0205, 0.0016], ["S", 0.6622, 0.018, 0.1168], ["N", 0.9597, 0.5441, 0.5382], ["O", 0.7532, 0.6597, 0.6482], ["Al", 0.3802, 0.8086, 0.5099], ["O", 0.3049, 0.5192, 0.6557], ["O", 0.153, 0.6618, 0.7859], ["O", 0.2594, 0.8582, 0.5432], ["Al", 0.3788, 0.9738, 0.5927], ["N", 0.8749, 0.2915, 0.3508], ["O", 0.4093, 0.5951, 0.7889], ["Ta", 0.9818, 0.0552, 0.7056], ["N", 0.698, 0.0036, 0.3116], ["Al", 0.9414, 0.4567, 0.3205], ["O", 0.2947, 0.2386, 0.8417], ["Al", 0.5644, 0.0519, 0.3136], ["N", 0.5537, 0.2039, 0.8122], ["Al", 0.1216, 0.0442, 0.5828], ["Al", 0.1414, 0.8175, 0.7832], ["O", 0.6669, 0.314, 0.5201], ["Al", 0.1109, 0.869, 0.4213], ["O", 0.7198, 0.803, 0.8314], ["O", 0.4648, 0.8671, 0.4499], ["Al", 0.3094, 0.0056, 0.2816], ["O", 0.0229, 0.1167, 0.315], ["O", 0.9587, 0.4417, 0.8261], ["N", 0.6783, 0.8315, 0.3956], ["Al", 0.5842, 0.7061, 0.7824], ["O", 0.5153, 0.1611, 0.6022], ["O", 0.132, 0.2355, 0.6953], ["N", 0.5185, 0.9496, 0.5537], ["N", 0.8254, 0.8791, 0.4766], ["O", 0.2177, 0.139, 0.5285], ["Al", 0.3893, 0.3956, 0.4023], ["N", 0.5201, 0.4013, 0.3527], ["O", 0.277, 0.1238, 0.3206], ["O", 0.4909, 0.4173, 0.6187], ["O", 0.3431, 0.8504, 0.6417], ["Al", 0.9691, 0.7624, 0.3244], ["Al", 0.8199, 0.29, 0.4147], ["O", 0.233, 0.0001, 0.6169], ["Ta", 0.7462, 0.562, 0.7041], ["O", 0.0615, 0.1677, 0.5902], ["Al", 0.7757, 0.4698, 0.5526], ["Ta", 0.6312, 0.233, 0.7456], ["Al", 0.1429, 0.396, 0.6812], ["Al", 0.6071, 0.8242, 0.3348], ["O", 0.1258, 0.5631, 0.3231], ["N", 0.2089, 0.2832, 0.3781], ["Al", 0.3642, 0.9019, 0.7052], ["Al", 0.2082, 0.2489, 0.3119], ["O", 0.324, 0.3843, 0.2758], ["O", 0.4505, 0.6839, 0.5938], ["O", 0.5268, 0.6878, 0.4947], ["O", 0.9886, 0.3831, 0.4444], ["O", 0.4001, 0.904, 0.2945], ["O", 0.7282, 0.8217, 0.5751], ["Ta", 0.0614, 0.7444, 0.5399], ["O", 0.0406, 0.339, 0.5391], ["O", 0.3264, 0.4329, 0.5478], ["Al", 0.4999, 0.4775, 0.2906], ["Al", 0.079, 0.0734, 0.3807], ["O", 0.5838, 0.6772, 0.2962], ["Al", 0.571, 0.3243, 0.6332], ["O", 0.3953, 0.5488, 0.4236], ["O", 0.2208, 0.9703, 0.2222], ["O", 0.9141, 0.7321, 0.2546], ["Al", 0.6287, 0.1501, 0.5543], ["Al", 0.0641, 0.482, 0.5023], ["O", 0.1353, 0.6812, 0.2057], ["Al", 0.9234, 0.2823, 0.8571], ["N", 0.9867, 0.9254, 0.6599], ["O", 0.3632, 0.7416, 0.7171], ["O", 0.1938, 0.8757, 0.7174], ["O", 0.5586, 0.9409, 0.8564], ["O", 0.8292, 0.0745, 0.6908], ["N", 0.972, 0.8629, 0.379], ["Ta", 0.5958, 0.1233, 0.8674], ["O", 0.5027, 0.1582, 0.284], ["Al", 0.501, 0.7356, 0.4252], ["Al", 0.1169, 0.8584, 0.6578], ["N", 0.8511, 0.5645, 0.3321], ["O", 0.6366, 0.8808, 0.7607], ["Al", 0.8728, 0.1305, 0.333], ["Al", 0.7937, 0.5494, 0.2653], ["O", 0.1977, 0.336, 0.4716], ["Al", 0.984, 0.4891, 0.7592], ["O", 0.0078, 0.3897, 0.6405], ["Al", 0.6998, 0.9534, 0.8208], ["Al", 0.0882, 0.3041, 0.4204], ["Al", 0.6376, 0.4273, 0.4711], ["O", 0.7803, 0.2607, 0.9001], ["N", 0.1499, 0.829, 0.3021], ["N", 0.9197, 0.565, 0.708], ["O", 0.0702, 0.3024, 0.8844], ["N", 0.5411, 0.0514, 0.7155], ["O", 0.2105, 0.7979, 0.3976], ["O", 0.7152, 0.3701, 0.4217], ["Al", 0.2758, 0.6156, 0.7633], ["Al", 0.9452, 0.5179, 0.6421], ["O", 0.8813, 0.4465, 0.2544], ["Al", 0.3448, 0.5308, 0.4908], ["Al", 0.0918, 0.7881, 0.2375], ["O", 0.9849, 0.8588, 0.5668], ["Al", 0.65, 0.9697, 0.7049], ["O", 0.4344, 0.0869, 0.4774], ["O", 0.0483, 0.6984, 0.6224], ["O", 0.8008, 0.1324, 0.8268], ["O", 0.5114, 0.1018, 0.3732], ["Al", 0.405, 0.505, 0.6035], ["O", 0.126, 0.463, 0.7371], ["Al", 0.7063, 0.4867, 0.3764], ["O", 0.4293, 0.7499, 0.3584], ["Al", 0.7007, 0.7368, 0.5146], ["O", 0.8233, 0.3141, 0.7487], ["O", 0.7044, 0.5672, 0.5224], ["Al", 0.8576, 0.8053, 0.795], ["O", 0.2649, 0.9654, 0.8116], ["O", 0.5871, 0.8548, 0.6558], ["N", 0.6059, 0.3615, 0.7025], ["O", 0.1955, 0.0552, 0.4277], ["Al", 0.4602, 0.215, 0.3399], ["O", 0.7138, 0.1135, 0.4406], ["O", 0.4355, 0.1, 0.8962], ["Al", 0.1668, 0.2775, 0.5339], ["O", 0.9451, 0.116, 0.4071], ["Al", 0.8061, 0.78, 0.4193], ["Al", 0.3587, 0.1245, 0.8385], ["Ta", 0.2565, 0.7489, 0.3386], ["O", 0.4501, 0.3365, 0.4558], ["O", 0.9443, 0.974, 0.7681], ["Al", 0.5943, 0.8608, 0.5891], ["O", 0.7111, 0.6645, 0.756], ["O", 0.9694, 0.7456, 0.8024], ["N", 0.2449, 0.6237, 0.4985], ["Al", 0.7808, 0.9895, 0.4388], ["O", 0.625, 0.4881, 0.2497], ["Al", 0.3224, 0.1551, 0.4751], ["O", 0.711, 0.5921, 0.4262], ["O", 0.7643, 0.4316, 0.6165], ["Al", 0.3962, 0.7155, 0.6532], ["O", 0.0401, 0.779, 0.4754], ["Al", 0.5238, 0.0452, 0.4348], ["Al", 0.8508, 0.8142, 0.6145], ["O", 0.7757, 0.1629, 0.5834], ["Al", 0.9517, 0.2524, 0.592], ["H", 0.8529, 0.3721, 0.2307], ["H", 0.0876, 0.583, 0.2134], ["H", 0.6409, 0.7077, 0.2668], ["H", 0.2439, 0.0165, 0.1904], ["H", 0.7962, 0.3056, 0.9327], ["H", 0.1339, 0.2716, 0.873], ["H", 0.345, 0.3334, 0.8296], ["H", 0.0291, 0.5272, 0.8419]]}, "structure_after_r2scan": {"lattice_angstrom": [[10.97, 0.0, 0.0], [-5.485, 9.5, 0.0], [0.0, 0.0, 27.194]], "sites_fractional": [["W", 0.1242, 0.7319, 0.0506], ["S", 0.7909, 0.4014, 0.9945], ["S", 0.7917, 0.3995, 0.1086], ["W", 0.2915, 0.0659, 0.0505], ["S", 0.9575, 0.7326, 0.993], ["S", 0.959, 0.7345, 0.1084], ["W", 0.125, 0.2329, 0.0505], ["S", 0.7911, 0.8995, 0.9927], ["S", 0.7914, 0.8993, 0.1083], ["W", 0.2914, 0.5654, 0.0499], ["S", 0.9581, 0.2318, 0.9932], ["S", 0.958, 0.2323, 0.1085], ["W", 0.4571, 0.8986, 0.0503], ["S", 0.124, 0.5652, 0.9923], ["S", 0.1255, 0.5647, 0.1074], ["W", 0.458, 0.3997, 0.0514], ["S", 0.1252, 0.0663, 0.9927], ["S", 0.1245, 0.0659, 0.1081], ["W", 0.6245, 0.7328, 0.0506], ["S", 0.2921, 0.3986, 0.9927], ["S", 0.2907, 0.3998, 0.1085], ["W", 0.7912, 0.0659, 0.0507], ["S", 0.4583, 0.7327, 0.9925], ["S", 0.457, 0.7321, 0.108], ["W", 0.6234, 0.2321, 0.051], ["S", 0.2901, 0.8984, 0.9927], ["S", 0.291, 0.8986, 0.1081], ["W", 0.7912, 0.5679, 0.0514], ["S", 0.4578, 0.2343, 0.9935], ["S", 0.4574, 0.2321, 0.1089], ["W", 0.9579, 0.8996, 0.0504], ["S", 0.6244, 0.5659, 0.9933], ["S", 0.6244, 0.5672, 0.1091], ["W", 0.9585, 0.3986, 0.0506], ["S", 0.6239, 0.0655, 0.9929], ["S", 0.6237, 0.065, 0.1083], ["N", 0.9665, 0.5296, 0.5411], ["O", 0.7629, 0.6469, 0.6489], ["Al", 0.3885, 0.7987, 0.512], ["O", 0.317, 0.5066, 0.6587], ["O", 0.1668, 0.6515, 0.7878], ["O", 0.2702, 0.8498, 0.5452], ["Al", 0.388, 0.9614, 0.595], ["N", 0.8792, 0.2798, 0.3524], ["O", 0.4213, 0.5825, 0.7912], ["Ta", 0.9929, 0.0424, 0.708], ["N", 0.7048, 0.9921, 0.3127], ["Al", 0.9482, 0.4459, 0.3225], ["O", 0.3128, 0.2284, 0.8476], ["Al", 0.5709, 0.0398, 0.3148], ["N", 0.5689, 0.1912, 0.8153], ["Al", 0.1331, 0.032, 0.584], ["Al", 0.1544, 0.8068, 0.786], ["O", 0.6737, 0.302, 0.5233], ["Al", 0.1176, 0.8588, 0.4243], ["O", 0.7308, 0.7881, 0.8335], ["O", 0.4704, 0.8545, 0.4516], ["Al", 0.3149, 0.9939, 0.2837], ["O", 0.0301, 0.1062, 0.3168], ["O", 0.9719, 0.4333, 0.8272], ["N", 0.6854, 0.8206, 0.3974], ["Al", 0.5963, 0.6923, 0.7843], ["O", 0.524, 0.1476, 0.6049], ["O", 0.1446, 0.2226, 0.6982], ["N", 0.528, 0.9378, 0.5559], ["N", 0.8357, 0.8692, 0.4783], ["O", 0.2284, 0.1283, 0.5306], ["Al", 0.3963, 0.3845, 0.4047], ["N", 0.5274, 0.3898, 0.3548], ["O", 0.2827, 0.1104, 0.3237], ["O", 0.5012, 0.4048, 0.6223], ["O", 0.353, 0.838, 0.6441], ["Al", 0.9757, 0.7516, 0.3272], ["Al", 0.8274, 0.2784, 0.4168], ["O", 0.2425, 0.9885, 0.6196], ["Ta", 0.7553, 0.5484, 0.7047], ["O", 0.0723, 0.1548, 0.593], ["Al", 0.7823, 0.4581, 0.5556], ["Ta", 0.6444, 0.219, 0.7481], ["Al", 0.1545, 0.3824, 0.6835], ["Al", 0.6149, 0.8136, 0.3363], ["O", 0.1328, 0.5522, 0.3252], ["N", 0.2161, 0.2717, 0.3803], ["Al", 0.3752, 0.8894, 0.7075], ["Al", 0.215, 0.2369, 0.3142], ["O", 0.3312, 0.3715, 0.2777], ["O", 0.4608, 0.6711, 0.596], ["O", 0.5358, 0.6779, 0.4969], ["O", 0.9958, 0.3697, 0.4469], ["O", 0.4052, 0.8924, 0.2955], ["O", 0.7396, 0.8126, 0.5769], ["Ta", 0.0724, 0.7299, 0.5425], ["O", 0.0504, 0.3264, 0.542], ["O", 0.3373, 0.4209, 0.5502], ["Al", 0.5072, 0.4653, 0.2924], ["Al", 0.0864, 0.0621, 0.3826], ["O", 0.5917, 0.6646, 0.2983], ["Al", 0.5788, 0.3088, 0.6365], ["O", 0.4032, 0.538, 0.426], ["O", 0.2234, 0.9716, 0.2248], ["O", 0.913, 0.7275, 0.2594], ["Al", 0.6383, 0.1376, 0.5569], ["Al", 0.0718, 0.4684, 0.505], ["O", 0.1091, 0.6862, 0.1963], ["Al", 0.9382, 0.2744, 0.8578], ["N", 0.9942, 0.9092, 0.6633], ["O", 0.3754, 0.7295, 0.7193], ["O", 0.2046, 0.8636, 0.7199], ["O", 0.5691, 0.9261, 0.8575], ["O", 0.8411, 0.0616, 0.6924], ["N", 0.9799, 0.8528, 0.3814], ["Ta", 0.612, 0.11, 0.8703], ["O", 0.5082, 0.1463, 0.2858], ["Al", 0.5082, 0.7243, 0.427], ["Al", 0.127, 0.8457, 0.6602], ["N", 0.8584, 0.554, 0.3347], ["O", 0.6499, 0.8677, 0.7628], ["Al", 0.8792, 0.1189, 0.3354], ["Al", 0.801, 0.541, 0.268], ["O", 0.2065, 0.326, 0.474], ["Al", 0.9955, 0.477, 0.7605], ["O", 0.0191, 0.3769, 0.6432], ["Al", 0.7116, 0.9389, 0.8232], ["Al", 0.0963, 0.2917, 0.4229], ["Al", 0.6456, 0.4162, 0.4739], ["O", 0.7987, 0.2606, 0.9001], ["N", 0.1543, 0.8153, 0.302], ["N", 0.9271, 0.55, 0.7101], ["O", 0.0869, 0.2935, 0.8833], ["N", 0.5533, 0.0386, 0.7181], ["O", 0.2174, 0.7905, 0.3981], ["O", 0.7235, 0.3592, 0.4245], ["Al", 0.288, 0.6031, 0.7654], ["Al", 0.956, 0.5045, 0.6438], ["O", 0.8922, 0.4415, 0.2558], ["Al", 0.3532, 0.5209, 0.4937], ["Al", 0.0887, 0.7896, 0.2384], ["O", 0.9962, 0.8459, 0.5694], ["Al", 0.6619, 0.9567, 0.7069], ["O", 0.4415, 0.0742, 0.4791], ["O", 0.0595, 0.6856, 0.6248], ["O", 0.8122, 0.1181, 0.8314], ["O", 0.518, 0.0889, 0.3749], ["Al", 0.4161, 0.4927, 0.6059], ["O", 0.1376, 0.4512, 0.7391], ["Al", 0.7135, 0.4751, 0.3793], ["O", 0.4362, 0.7394, 0.3596], ["Al", 0.7105, 0.7273, 0.5163], ["O", 0.836, 0.2976, 0.7513], ["O", 0.7124, 0.5559, 0.525], ["Al", 0.8694, 0.792, 0.797], ["O", 0.2781, 0.9548, 0.8147], ["O", 0.5975, 0.842, 0.6578], ["N", 0.6159, 0.3459, 0.7055], ["O", 0.2021, 0.0447, 0.4304], ["Al", 0.467, 0.2029, 0.342], ["O", 0.7208, 0.1016, 0.4427], ["O", 0.4527, 0.0892, 0.8994], ["Al", 0.1768, 0.266, 0.5362], ["O", 0.9512, 0.1051, 0.4081], ["Al", 0.8129, 0.769, 0.4212], ["Al", 0.3758, 0.1132, 0.842], ["Ta", 0.2636, 0.7383, 0.3399], ["O", 0.4581, 0.3252, 0.4581], ["O", 0.9547, 0.9617, 0.7708], ["Al", 0.6036, 0.8486, 0.591], ["O", 0.723, 0.6506, 0.7577], ["O", 0.9825, 0.7345, 0.8054], ["N", 0.2518, 0.6131, 0.5024], ["Al", 0.7892, 0.9781, 0.4409], ["O", 0.6318, 0.4735, 0.2517], ["Al", 0.3314, 0.1439, 0.4768], ["O", 0.7186, 0.5813, 0.4288], ["O", 0.7732, 0.4195, 0.62], ["Al", 0.4063, 0.7026, 0.6552], ["O", 0.0503, 0.7656, 0.4781], ["Al", 0.5312, 0.0329, 0.4366], ["Al", 0.861, 0.8035, 0.6163], ["O", 0.7858, 0.153, 0.5863], ["Al", 0.9618, 0.239, 0.5947], ["H", 0.8518, 0.3585, 0.2355], ["H", 0.0684, 0.588, 0.2038], ["H", 0.6521, 0.6965, 0.2696], ["H", 0.2627, 0.0137, 0.1935], ["H", 0.8052, 0.332, 0.9231], ["H", 0.1495, 0.2611, 0.8722], ["H", 0.3632, 0.3231, 0.8353], ["H", 0.0451, 0.5195, 0.842]]}, "definitions": "The barrier for holes is the channel's valence edge less the insulator's, and that for electrons is the insulator's conduction edge less the channel's. By our own rule, the glass's valence edge passes over one filled level for every 20 anions, which in oxides usually puts it 0.2 to 0.7 eV under the highest, and with nitrogen can put it further. Its conduction edge passes over up to as many empty levels that are spread over fewer than ten atoms.", "run_times": ["r²SCAN and HSE06 on the channel in our DFT code, 2 runs (3 to 12 atoms): 22 to 28 s each on 16 vCPUs (AMD EPYC, Intel Xeon).", "melt, quench and vibrations of the glass with PET-MAD, 6 runs (123 atoms): 2,243 to 3,190 s each on 4 vCPUs (AMD EPYC).", "r²SCAN relaxation of the glass in our DFT code, 6 runs (123 atoms): 158 to 555 s each on 16 vCPUs (AMD EPYC).", "levels of the glass in our DFT code, once with HSE06 and twice with dielectric-dependent PBE0, 6 runs (123 atoms): 142 to 450 s each on 16 vCPUs (AMD EPYC, Intel Xeon).", "melt and quench of the film with PET-MAD, 16 runs (152 atoms): 901 to 2,633 s each on 4 vCPUs (AMD EPYC, Intel Xeon).", "relaxation of the sheet on the film with PET-MAD and D3, 16 runs (188 atoms): 543 to 1,011 s each on 4 vCPUs (AMD EPYC).", "r²SCAN+rVV10 relaxation of the stack in our DFT code, 16 runs (188 atoms): 51 to 199 s each on 16 vCPUs (AMD EPYC, Intel Xeon)."]}